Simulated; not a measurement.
{"subject": "A step of wet etching: the Si–H bond of Si(OSiH₃)₂(SiH₃)–H, attacked in water by H₂O₂ with NH₃, as an oxidant, with 3 further water molecules", "context": "The cluster is a free molecule that stands for one site of silicon's native oxide, with no lattice to hold it. The etchant is met in the SC-1 clean. Clusters and etchants are crossed systematically, so this needn't be a workable etch, and one step's rate isn't a film's etch rate.", "cluster_smiles": "[SiH3]O[Si:1]([SiH3])(O[SiH3])[H:2]", "etchant_smiles": "[OH:3][OH:4].N", "numbered_atoms": "1 is the centre, 2 leaves it, and 3 or an atom like it attacks, and parts from 4. Protons on N, O, S and halogens are free to move, so the names are of the starting forms.", "total_charge": 0, "method": {"search": "A learned potential (OrbMol-v2), with a correction for the solvent that we fitted to DFT, searched at random for the complexes, intermediates and saddles, with protons passing directly or by way of the other molecules. It kept only paths on which the named etchant breaks the named bond, though a water may bind the centre too, and which leave the cluster's other bonds whole. So an attack by another of the molecules, on another bond or on a capping group may be faster. Most of that search ran on a quicker network that we taught to copy the potential, which then refined the lowest. All structures are closed shells, so no path by way of radicals, or of the solid's own electrons and holes, was searched.", "structures_and_vibrations": "B3LYP-D4 in PySCF, in a C-PCM continuum of water with SMD's radii (but at least 2 Å for metals), then converged the lowest candidates, followed each saddle downhill to both its ends by relaxations in short steps, and gave the vibrations, by differences of its forces. Its basis is def2-SVP on H to F, and def2-TZVP on heavier atoms without the main groups' f functions, with diffuse functions on N, chalcogens and halogens. Every structure, vibration and energy here is from DFT or beyond. ", "energies": "Final energies are single points by PySCF, in the def2-TZVPD basis with density fitting, in SMD's continuum of water at 25 °C, with SMD18's radii for Br and I and at least 2 Å for each metal. Elements past Kr have def2's scalar-relativistic core potentials, and there is no other relativity, no spin–orbit coupling and no counterpoise correction. The second continuum is C-PCM, with 1.2 times the van der Waals radii (1.32 Å for H, and at least 2.4 Å for metals) and no surface tensions. The values in a vacuum are on the same structures. There most ions with two or more negative charges don't bind their last electrons, which only the basis holds in. CCSD(T) is a composite estimate of its basis limit in a vacuum, with ωB97M-V's solvation energy added: Hartree–Fock in quadruple zeta, MP2's correlation extrapolated from triple and quadruple zeta (both by PySCF), and Psi4's DLPNO-CCSD(T) less its local MP2 in triple zeta, with its normal cut-offs, but for a tight one on pairs and looser ones on triples. The bases are jun-cc-pV(n+d)Z for H, B to F and Al to Cl, cc-pwCVnZ for the d block, and aug-cc-pwCVnZ less its highest diffuse shell for the heavier p block, with core potentials from Cu on. The d block's outer cores and the heavier p block's d shells are correlated, and other cores are frozen. On 14 small reactions of ours, the local approximation was 0.014 eV (0.6% of their mean size) from canonical CCSD(T) on average, and at most 0.04 eV (3%), and bound every complex a little too weakly.", "charges_and_bond_orders": "Charges, Wiberg's bond orders (both in intrinsic atomic orbitals) and frontier levels are ωB97M-V's in SMD. Atoms are numbered by their lines in that point's own structure, and angles are in degrees.", "free_energies": "A free energy adds to each method's energy the zero-point and thermal terms of a rigid rotor and harmonic oscillator, with Grimme's free-rotor entropy for soft modes, at 1 mol/L. Each state is the lowest arrangement that was found for it, with no symmetry number or entropy of conformers, so values are for one bond. Changes of conformer and of hydrogen bonds, the moves of protons away from an intermediate's centre or within the reactants' and products' complexes, and a metal's uptake of water are all taken to be fast.", "barriers_and_rates": "The barrier is the largest rise in free energy along the path, from the separate reactants, their complex, or any intermediate that is reached before that rise's top. B3LYP-D4, with estimated thermal terms, judges which minima off the path are so reached. But where such a minimum seemed deep enough to raise the barrier, and its way in lay within about 30 kJ/mol of that top, ωB97M-V at 25 °C settles it for all methods. Every method's barrier is along the path that is lowest by ωB97M-V, which needn't be its own lowest. Rates are Eyring's, with no tunnelling or recrossing. The continuum is that of pure water at 25 °C at every temperature, which is a rough stand-in for a hot or concentrated bath, and its own entropy is counted in the energy. Bringing molecules together costs a gas's entropy here, so a barrier from the separate reactants probably grows too fast with temperature, by roughly 15 kJ/mol in 100 K, and these rates give no reliable activation energy."}, "known_errors": "These calculations missed their check against measurements, in every method. On 31 measured rates of molecules in water, ωB97M-V's barriers are 13 kJ/mol (17%) off on average, which is over a hundredfold in rate. It orders 49 of 53 clearly different pairs of molecules' rates rightly, but its differences are about as far off as the measured ones are large. Against 19 etch rates of Si, Ge and their compounds, each taken as one site's barrier, it's 27 kJ/mol (30%) off, and orders only 16 of 21 clear pairs rightly, so it doesn't predict selectivities. Its 22 activation energies are 30 kJ/mol (51%) too low on average. No molecule tested an oxidation, fluoride's attack on Si, or any bond of Si or Ge but Si–O, and nothing tested HfO₂, ZrO₂, a low-k film or any III–V compound but AlN. For Si–Si and Si–H bonds, ωB97M-V's barriers are 4 kJ/mol (5%) off on average against five etch rates of silicon, in baths with no oxidant. In our oxidations by peroxides, ωB97M-V is on average 14 kJ/mol (about 12% of the barrier) above CCSD(T) at 100 highest saddles whose O–O is over 1.7 Å, by up to 49, but on average level with it at 292 shorter ones. So a barrier with a long O–O is probably too high, and its choice between two mechanisms with unlike O–O lengths is unreliable. The products' complex is the lowest oxidised form that was found, which may lie further steps beyond the last saddle. In our own tests, three new searches in place of the one, with an earlier and less thorough way of following them up, moved 102 barriers by 4 kJ/mol (6%) on average, 13 of them by over 10, and by at most 26. Converging and vibrating the structures again in a triple-zeta basis on every atom moved 21 smaller cases' barriers by 1.2 kJ/mol (1.4%) on average, and by at most 4. The forces leave out the grid's response. Adding it, on a finer grid, moved 34 structures' free energies by 0.3 kJ/mol on average (0.4% of a typical barrier), and by at most 3.", "separate_reactants": {"about": "The zero of every level is the cluster alone at 1 mol/L, and the etchant together with its waters at 1 mol/L, each in the continuum. That leaves out the coming together of NH₃ and H₂O₂ from a dilute bath, whose free energy is +3 kJ/mol by ωB97M-V at 1 mol/L, from three waters round each.", "cluster": {"centre": "Si3", "centre's_charge": 1.24, "centre's_neighbours": [{"atoms": "Si3–H10", "group": "H, which leaves", "length_ang": 1.479, "bond_order": 0.88, "charge": -0.18}, {"atoms": "Si3–O2", "group": "O(Si)", "length_ang": 1.641, "bond_order": 0.73, "charge": -1.01, "hydrogen_bonds_accepted": 0, "angle_from_the_leaving_atom": 107}, {"atoms": "Si3–Si4", "group": "SiH₃", "length_ang": 2.351, "bond_order": 0.93, "charge": 0.31, "angle_from_the_leaving_atom": 114}, {"atoms": "Si3–O5", "group": "O(Si)", "length_ang": 1.641, "bond_order": 0.73, "charge": -1.01, "hydrogen_bonds_accepted": 0, "angle_from_the_leaving_atom": 107}], "highest_filled_eV": -9.711, "lowest_empty_eV": 0.897}, "etchant_with_its_waters": {"molecules": "H₂O₂ + NH₃ + 3 H₂O", "highest_filled_eV": -10.094}}, "mechanism": "oxidation in several steps", "lowest_path_found": [{"point": "the reactants' complex", "molecules": "Si₄H₁₀O₂ + H₂O₂ + NH₃ + 3 H₂O", "free_energy_at_25_C_kJ_per_mol": {"ωB97M-V": 33.1, "PBE0-D3(BJ)": 29.9, "r²SCAN-D4": 31.5, "LC-ωPBE-D3(BJ)": 32.6, "ωB97M-V in C-PCM": 41.4}, "energy_without_thermal_terms_by_ωB97M-V_kJ_per_mol": -30.9, "centre": "Si3", "centre's_charge": 1.22, "centre's_neighbours": [{"atoms": "Si3–H7", "group": "H, which leaves", "length_ang": 1.483, "bond_order": 0.87, "charge": -0.18}, {"atoms": "Si3–O2", "group": "O(Si)", "length_ang": 1.654, "bond_order": 0.71, "charge": -1.0, "hydrogen_bonds_accepted": 1, "angle_from_the_leaving_atom": 108}, {"atoms": "Si3–Si4", "group": "SiH₃", "length_ang": 2.347, "bond_order": 0.94, "charge": 0.34, "angle_from_the_leaving_atom": 114}, {"atoms": "Si3–O5", "group": "O(Si)", "length_ang": 1.64, "bond_order": 0.73, "charge": -1.0, "hydrogen_bonds_accepted": 0, "angle_from_the_leaving_atom": 108}], "imaginary_modes_counted_as_real_per_cm": ["11i"]}, {"point": "saddle 1", "what": "Between the two ends of its descents, Si3–O9 forms and H24 moves from O9 to N10.", "unstable_mode_per_cm": "800i", "that_mode_mostly_changes": ["O9–H24", "N10–H24"], "free_energy_at_25_C_kJ_per_mol": {"ωB97M-V": 39.1, "PBE0-D3(BJ)": 41.1, "r²SCAN-D4": 31.8, "LC-ωPBE-D3(BJ)": 41.6, "ωB97M-V in C-PCM": 46.6}, "energy_without_thermal_terms_by_ωB97M-V_kJ_per_mol": -18.3, "centre": "Si3", "centre's_charge": 1.22, "centre's_neighbours": [{"atoms": "Si3–H7", "group": "H, which leaves", "length_ang": 1.474, "bond_order": 0.88, "charge": -0.18}, {"atoms": "Si3–O2", "group": "O(Si)", "length_ang": 1.649, "bond_order": 0.71, "charge": -1.01, "hydrogen_bonds_accepted": 0, "angle_from_the_leaving_atom": 113}, {"atoms": "Si3–Si4", "group": "SiH₃", "length_ang": 2.347, "bond_order": 0.92, "charge": 0.3, "angle_from_the_leaving_atom": 118}, {"atoms": "Si3–O5", "group": "O(Si)", "length_ang": 1.67, "bond_order": 0.68, "charge": -1.02, "hydrogen_bonds_accepted": 0, "angle_from_the_leaving_atom": 103}, {"atoms": "Si3–O9", "group": "O(O)", "length_ang": 2.652, "bond_order": 0.1, "charge": -0.47, "hydrogen_bonds_accepted": 2, "angle_from_the_leaving_atom": 72}], "other_changing_bonds": [{"atoms": "O9–H24", "length_ang": 1.232, "bond_order": 0.41}, {"atoms": "N10–H24", "length_ang": 1.271, "bond_order": 0.46}]}, {"point": "intermediate 1", "what": "an adduct", "molecules": "Si₄H₁₁O₄⁻ + NH₄⁺ + 3 H₂O", "free_energy_at_25_C_kJ_per_mol": {"ωB97M-V": 22.2, "PBE0-D3(BJ)": 27.2, "r²SCAN-D4": 15.7, "LC-ωPBE-D3(BJ)": 28.6, "ωB97M-V in C-PCM": 29.7}, "energy_without_thermal_terms_by_ωB97M-V_kJ_per_mol": -53.0, "centre": "Si3", "centre's_charge": 1.23, "centre's_neighbours": [{"atoms": "Si3–H7", "group": "H, which leaves", "length_ang": 1.49, "bond_order": 0.84, "charge": -0.23}, {"atoms": "Si3–O2", "group": "O(Si)", "length_ang": 1.686, "bond_order": 0.67, "charge": -1.02, "hydrogen_bonds_accepted": 0, "angle_from_the_leaving_atom": 115}, {"atoms": "Si3–Si4", "group": "SiH₃", "length_ang": 2.367, "bond_order": 0.87, "charge": 0.28, "angle_from_the_leaving_atom": 126}, {"atoms": "Si3–O5", "group": "O(Si)", "length_ang": 1.774, "bond_order": 0.51, "charge": -1.04, "hydrogen_bonds_accepted": 0, "angle_from_the_leaving_atom": 94}, {"atoms": "Si3–O9", "group": "O(O)", "length_ang": 1.858, "bond_order": 0.45, "charge": -0.52, "hydrogen_bonds_accepted": 2, "angle_from_the_leaving_atom": 89}]}, {"point": "saddle 2", "what": "Between the two ends of its descents, H7–O8 forms, Si3–H7 breaks, O8–O9 breaks and H29 moves from O11 to O9.", "unstable_mode_per_cm": "652i", "that_mode_mostly_changes": ["H7–O8", "O8–O9"], "free_energy_at_25_C_kJ_per_mol": {"ωB97M-V": 82.8, "PBE0-D3(BJ)": 61.4, "r²SCAN-D4": 23.1, "LC-ωPBE-D3(BJ)": 102.0, "ωB97M-V in C-PCM": 89.4}, "energy_without_thermal_terms_by_ωB97M-V_kJ_per_mol": 11.6, "centre": "Si3", "centre's_charge": 1.31, "centre's_neighbours": [{"atoms": "Si3–H7", "group": "H, which leaves", "length_ang": 1.625, "bond_order": 0.49, "charge": -0.17}, {"atoms": "Si3–O2", "group": "O(Si)", "length_ang": 1.685, "bond_order": 0.64, "charge": -1.0, "hydrogen_bonds_accepted": 1, "angle_from_the_leaving_atom": 95}, {"atoms": "Si3–Si4", "group": "SiH₃", "length_ang": 2.352, "bond_order": 0.88, "charge": 0.29, "angle_from_the_leaving_atom": 90}, {"atoms": "Si3–O5", "group": "O(Si)", "length_ang": 1.701, "bond_order": 0.59, "charge": -1.02, "hydrogen_bonds_accepted": 1, "angle_from_the_leaving_atom": 159}, {"atoms": "Si3–O8", "group": "O(O)", "length_ang": 1.698, "bond_order": 0.67, "charge": -0.57, "hydrogen_bonds_accepted": 1, "angle_from_the_leaving_atom": 62}], "other_changing_bonds": [{"atoms": "H7–O8", "length_ang": 1.715, "bond_order": 0.22}, {"atoms": "O8–O9", "length_ang": 1.724, "bond_order": 0.69}]}, {"point": "the products' complex", "molecules": "Si₄H₉O₃⁻ + NH₄⁺ + 4 H₂O", "free_energy_at_25_C_kJ_per_mol": {"ωB97M-V": -434.5, "PBE0-D3(BJ)": -434.1, "r²SCAN-D4": -438.5, "LC-ωPBE-D3(BJ)": -436.6, "ωB97M-V in C-PCM": -429.7}, "energy_without_thermal_terms_by_ωB97M-V_kJ_per_mol": -507.5, "centre": "Si3", "centre's_charge": 1.5, "centre's_neighbours": [{"atoms": "Si3–H7", "group": "H(O), which leaves", "length_ang": 4.236, "bond_order": 0, "charge": 0.41}, {"atoms": "Si3–O2", "group": "O(Si)", "length_ang": 1.657, "bond_order": 0.68, "charge": -1.02, "hydrogen_bonds_accepted": 0}, {"atoms": "Si3–Si4", "group": "SiH₃", "length_ang": 2.34, "bond_order": 0.89, "charge": 0.29}, {"atoms": "Si3–O5", "group": "O(Si)", "length_ang": 1.657, "bond_order": 0.68, "charge": -1.02, "hydrogen_bonds_accepted": 0}, {"atoms": "Si3–O9", "group": "O", "length_ang": 1.596, "bond_order": 0.92, "charge": -1.03, "hydrogen_bonds_accepted": 3}]}], "barrier": {"at_25_C_kJ_per_mol": {"ωB97M-V": 82.8, "PBE0-D3(BJ)": 61.4, "r²SCAN-D4": 31.8, "LC-ωPBE-D3(BJ)": 102.0, "ωB97M-V in C-PCM": 89.4}, "range_over_the_methods_kJ_per_mol": 70.2, "that_range_as_percent_of_ωB97M-V's_barrier": 85, "by_ωB97M-V_it_runs": "from the separate reactants to saddle 2", "its_parts_by_ωB97M-V_kJ_per_mol": {"energy_in_a_vacuum": 34.1, "the_continuum": -22.5, "zero_point_energy": 8.4, "thermal_enthalpy": -3.1, "minus_T_times_entropy": 65.9}, "the_same_rise_by_the_structures'_B3LYP-D4_kJ_per_mol": 67.7}, "rates": [{"celsius": 25, "barrier_by_ωB97M-V_kJ_per_mol": 82.8, "log10_of_the_rate_per_second_with_1_mol_per_L_of_etchant_with_its_parts_together": {"ωB97M-V": -1.7, "PBE0-D3(BJ)": 2.0, "r²SCAN-D4": 7.2, "LC-ωPBE-D3(BJ)": -5.1, "ωB97M-V in C-PCM": -2.9}}, {"celsius": 80, "barrier_by_ωB97M-V_kJ_per_mol": 94.8, "log10_of_the_rate_per_second_with_1_mol_per_L_of_etchant_with_its_parts_together": {"ωB97M-V": -1.2, "PBE0-D3(BJ)": 2.0, "r²SCAN-D4": 6.6, "LC-ωPBE-D3(BJ)": -4.0, "ωB97M-V in C-PCM": -2.1}}], "net_reaction": {"about": "That bond's reaction with the neutral reagent, between separate molecules in the continuum with no explicit water, each at 1 mol/L but for water, which is pure. The path's own products may differ from these, as by taking up water. Against eight measured equilibria, ωB97M-V's net reactions are 28 kJ/mol (109%) too favourable for the four in which HF replaces a borate's OH, and 6 (47%) off on average for the rest.", "smiles": "OO + [SiH3]O[SiH]([SiH3])O[SiH3] >> O + O[Si]([SiH3])(O[SiH3])O[SiH3]", "free_energy_at_25_C_kJ_per_mol": {"ωB97M-V": -449.2, "PBE0-D3(BJ)": -441.9, "r²SCAN-D4": -446.8, "LC-ωPBE-D3(BJ)": -449.0, "CCSD(T)": -460.5, "ωB97M-V in C-PCM": -446.5}, "energy_without_thermal_terms_by_ωB97M-V_kJ_per_mol": -468.3}, "starts_in_the_search": 8363, "series": ["Si–H, with SiH₃ or OSiH₃ on the centre, in which what changes is the number of OSiH₃ groups on the centre", "Si(OSiH₃)₂(SiH₃)–H with each etchant"], "structures_ang": {"the separate cluster": ["Si -0.130 -2.521 0.706", "O -0.187 -1.541 -0.617", "Si -0.222 -0.019 -1.230", "Si -2.047 1.151 -0.322", "O 1.175 0.759 -0.861", "Si 2.127 1.476 0.278", "H 1.213 -2.439 1.330", "H -1.158 -2.097 1.688", "H -0.397 -3.907 0.261", "H -0.267 -0.149 -2.703", "H -3.322 0.463 -0.657", "H -2.097 2.537 -0.858", "H -1.918 1.218 1.158", "H 3.106 2.340 -0.419", "H 1.288 2.294 1.187", "H 2.836 0.436 1.060"], "the reactants' complex": ["Si -2.843 -1.939 0.627", "O -1.566 -1.426 -0.304", "Si -0.235 -2.016 -1.088", "Si -0.298 -1.309 -3.325", "O 1.085 -1.421 -0.317", "Si 2.560 -0.686 -0.417", "H -0.240 -3.490 -0.929", "O 0.249 1.902 2.442", "O -1.161 2.133 2.237", "N 0.363 -0.719 2.768", "O 0.497 2.520 -1.730", "O -1.593 1.477 -0.317", "O 1.851 3.067 0.565", "H -2.931 -1.049 1.806", "H -4.086 -1.848 -0.173", "H -2.606 -3.339 1.049", "H -0.356 0.173 -3.400", "H 0.917 -1.781 -4.040", "H -1.500 -1.878 -3.989", "H 2.767 0.091 0.823", "H 2.587 0.205 -1.601", "H 3.614 -1.720 -0.547", "H -1.296 1.900 1.271", "H -0.482 -1.098 3.202", "H 0.471 -1.179 1.861", "H 0.306 0.875 2.579", "H 1.152 -1.013 3.348", "H 0.995 1.857 -2.231", "H 1.064 2.737 -0.946", "H -0.847 1.800 -0.883", "H -1.559 0.505 -0.369", "H 1.265 2.656 1.250", "H 1.857 4.014 0.774"], "saddle 1": ["Si 1.975 0.948 1.603", "O 0.724 0.074 2.215", "Si -0.748 -0.580 1.864", "Si -2.057 0.765 0.454", "O -1.543 -0.558 3.333", "Si -1.656 0.395 4.667", "H -0.669 -2.020 1.563", "O 1.298 -1.948 -0.433", "O 0.368 -0.837 -0.528", "N -1.203 -1.681 -2.284", "O 1.303 0.969 -2.264", "O -0.918 0.846 -3.931", "O 3.311 -0.947 -2.068", "H 2.978 0.072 0.957", "H 2.614 1.648 2.744", "H 1.490 1.958 0.632", "H -2.992 -0.085 -0.332", "H -2.880 1.706 1.263", "H -1.255 1.569 -0.503", "H -1.731 1.828 4.283", "H -2.886 0.017 5.401", "H -0.478 0.198 5.549", "H 2.061 -1.642 -0.984", "H -0.427 -1.269 -1.365", "H -2.125 -1.946 -1.930", "H -0.809 -2.488 -2.774", "H -1.318 -0.914 -2.964", "H 0.955 0.374 -1.540", "H 1.456 1.828 -1.842", "H -0.127 0.985 -3.358", "H -1.557 1.512 -3.635", "H 4.064 -0.639 -1.542", "H 2.781 -0.138 -2.250"], "intermediate 1": ["Si 2.231 1.296 2.309", "O 1.376 0.405 1.227", "Si -0.209 -0.170 1.255", "Si -1.931 1.126 0.274", "O -0.583 0.633 2.792", "Si -1.082 0.213 4.281", "H -0.361 -1.542 1.814", "O 0.981 -1.992 -0.487", "O 0.009 -0.903 -0.438", "N -1.732 -1.873 -2.335", "O 0.954 0.733 -2.405", "O -0.724 -0.205 -4.382", "O 3.194 -0.616 -1.436", "H 3.610 1.408 1.767", "H 2.310 0.648 3.643", "H 1.683 2.666 2.471", "H -2.194 0.960 -1.186", "H -3.223 0.841 0.965", "H -1.649 2.575 0.490", "H -0.630 1.233 5.263", "H -2.567 0.130 4.358", "H -0.536 -1.110 4.695", "H 1.818 -1.527 -0.748", "H -1.141 -1.542 -1.528", "H -2.725 -1.737 -2.121", "H -1.561 -2.868 -2.512", "H -1.469 -1.309 -3.177", "H 0.545 0.218 -1.661", "H 0.849 1.666 -2.163", "H -0.108 0.242 -3.752", "H -1.332 0.490 -4.678", "H 3.616 -0.108 -0.725", "H 2.580 0.019 -1.868"], "saddle 2": ["Si -1.712 1.436 1.695", "O -0.366 1.120 0.786", "Si -0.040 1.167 -0.867", "Si -0.428 3.268 -1.850", "O 1.657 1.180 -0.763", "Si 2.783 1.827 0.244", "H -1.524 0.681 -1.315", "O -0.171 -0.284 -1.738", "O 1.295 -1.107 -2.121", "N -1.583 -2.544 -0.800", "O 1.545 -2.817 -0.071", "O 0.752 -1.255 2.029", "O -1.663 -2.518 2.001", "H -1.360 1.168 3.107", "H -2.113 2.855 1.535", "H -2.839 0.563 1.285", "H 0.605 4.304 -1.560", "H -0.489 3.105 -3.331", "H -1.747 3.815 -1.420", "H 2.989 0.963 1.432", "H 4.060 1.938 -0.502", "H 2.366 3.177 0.702", "H -1.062 -3.383 -1.074", "H 1.889 -0.393 -1.812", "H -2.513 -2.573 -1.230", "H -1.071 -1.697 -1.132", "H -1.677 -2.522 0.247", "H 2.476 -3.082 -0.046", "H 1.469 -2.207 -0.859", "H 0.525 -0.400 1.618", "H 1.106 -1.802 1.283", "H -0.810 -2.026 2.129", "H -2.346 -1.958 2.398"], "the products' complex": ["Si -0.657 -3.237 0.802", "O 0.575 -2.597 -0.081", "Si 1.306 -1.155 -0.445", "Si 3.556 -1.342 0.170", "O 1.254 -1.045 -2.097", "Si 0.697 -0.094 -3.318", "H 1.438 3.036 0.160", "O -0.114 -0.043 2.803", "O 0.557 0.073 0.248", "N -2.070 0.629 -0.222", "O -1.524 3.269 -1.227", "O -2.795 0.421 2.558", "O 1.025 2.546 -0.566", "H -1.825 -2.322 0.818", "H -0.214 -3.484 2.196", "H -1.049 -4.524 0.180", "H 3.691 -1.535 1.641", "H 4.311 -0.109 -0.190", "H 4.230 -2.492 -0.496", "H -0.607 0.515 -2.958", "H 0.528 -0.941 -4.523", "H 1.671 0.985 -3.614", "H 0.193 0.024 1.850", "H -1.057 0.342 -0.096", "H -2.082 1.594 -0.607", "H -2.546 -0.012 -0.863", "H -2.526 0.603 0.712", "H -0.579 3.110 -0.971", "H -1.819 4.001 -0.667", "H -1.829 0.294 2.744", "H -3.028 1.257 2.989", "H 0.396 0.621 3.288", "H 0.891 1.614 -0.219"]}, "run_times": ["search by a learned potential (OrbMol-v2) plus a model of solvation (33 atoms): 971 s on 32 vCPUs (AMD EPYC).", "convergence of saddles, with the descents to their ends, by B3LYP-D4 in C-PCM water, in PySCF, 2 runs (33 atoms): 1,014 to 1,459 s each on 16 vCPUs (AMD EPYC).", "relaxation of the lowest candidates by B3LYP-D4 in C-PCM water, in PySCF, 3 runs (33 atoms): 611 to 847 s each on 16 vCPUs (AMD EPYC).", "vibrations by B3LYP-D4 in C-PCM water, in PySCF, 5 runs (33 atoms): 743 to 1,329 s each on 32 vCPUs (AMD EPYC).", "search by a learned potential (OrbMol-v2) plus a model of solvation, 3 runs (16 to 17 atoms): 148 to 508 s each on 16 vCPUs (AMD EPYC).", "relaxation of the lowest candidates by B3LYP-D4 in C-PCM water, in PySCF, 4 runs (3 to 17 atoms): 17 to 212 s each on 4 vCPUs (AMD EPYC).", "vibrations by B3LYP-D4 in C-PCM water, in PySCF, 3 runs (16 to 17 atoms): 131 to 204 s each on 16 vCPUs (AMD EPYC, Intel Xeon).", "search by a learned potential (OrbMol-v2) plus a model of solvation, 2 runs (3 to 4 atoms): 10 to 60 s each on 4 vCPUs (AMD EPYC).", "vibrations by B3LYP-D4 in C-PCM water, in PySCF, 2 runs (3 to 4 atoms): 7 to 13 s each on 4 vCPUs (AMD EPYC).", "relaxation of the lowest candidates by B3LYP-D4 in C-PCM water, in PySCF (17 atoms): 199 s on 8 vCPUs (AMD EPYC).", "def2-TZVPD single points in PySCF, in four functionals in SMD water, and in ωB97M-V also in C-PCM and a vacuum, 5 runs (33 atoms): 846 to 1,136 s each on 8 vCPUs (AMD EPYC, Intel Xeon).", "def2-TZVPD single points in PySCF, in four functionals in SMD water, and in ωB97M-V also in C-PCM and a vacuum, 5 runs (3 to 17 atoms): 18 to 329 s each on 4 vCPUs (AMD EPYC)."]}